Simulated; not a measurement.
{"reaction": "Pb(NEt2)2 → PbH(NEt2) + EtN=CHMe", "what": "β-Hydride elimination from NEt2 in bis(diethylamido)lead, in the gas", "ligands": {"NEt2": "diethylamido"}, "about": "Each species is calculated as one uncharged molecule in vacuum, in its lowest form found, whatever its form in a real solid, liquid or vapour. Molecules are chosen to fill series, and some have never been made.", "series": ["β-Hydride elimination from NEt2 in M(NEt2)2, in the gas", "β-Hydride elimination from X in PbX2, in the gas"], "method": {"program": "The DFT code, in Gaussian basis sets, with all electrons and scalar relativity (X2C).", "structures": "Shapes, conformers and spins were searched with the learned potential OrbMol-v2. The lowest few of each spin were then relaxed in PBE0-D3(BJ), which also gave the harmonic vibrations. That used x2c-TZVPPall on C and H, and the energies' basis on other atoms.", "energies": "Single points on those structures, each with a search for lower electronic states, in x2c-TZVPPall (quadruple zeta from K on) with added diffuse functions, and with no counterpoise correction. Open shells are unrestricted, and so is a singlet where that lowers it. Each species has the spin that is lowest in ωB97M-V, which is the main method. ωB97M(2) is a double hybrid.", "CCSD(T)": "On restricted Hartree–Fock orbitals, in x2c-TZVPPall, plus MP2's change on going to x2c-QZVPPall with added diffuse functions. Hf to Hg instead have cc-pwCVTZ-PP and cc-pwCVQZ-PP, with core potentials. The valence is correlated, with any shells just under it, and the rest is frozen. It isn't extrapolated to a complete basis.", "thermal_terms": "An ideal gas at 1 bar, of rigid rotors with PBE0-D3(BJ)'s unscaled harmonic vibrations. The entropy of modes under about 100 cm⁻¹ is damped by Grimme's formula. Only one conformer counts, so entropies and free energies of floppy molecules are rough. All the methods share these terms, and the spin–orbit shift.", "charges_and_bond_orders": "Intrinsic charges and spin populations come from the DFT code's own form of intrinsic atomic orbitals, and bond orders are Wiberg–Mayer indices in similar orbitals.", "spin_orbit_coupling": "Its shift is that of self-consistent two-component PBE0, in a triple-zeta basis with spin–orbit core potentials on heavy atoms. A light degenerate radical has its first-order lowering instead, and a free F, Cl or Br atom has its hydride's shift plus that lowering (an atom's from the DFT code's built-in PBE atom)."}, "check_against_measurements": "This kind of step is unchecked, as the check had no such case. On 16 measured enthalpies of reductive elimination (of H2, CH4, SiH4 or a halogen, mostly from groups 13 and 14), ωB97M-V is off by a mean of 11 kJ/mol (3.7%), and passes the marks that were set beforehand.", "check_of_the_search": "Of 139 random reactions that were searched again, with 2.5 times the effort and other random starts, 0 of 263 species and 2 of 32 saddles came out over 4 kJ/mol lower. The largest fall in a barrier was 41 kJ/mol (13%). The reaction enthalpies moved by a mean of 0.1 kJ/mol (0.04%). That leaves out 1 whose repeat hadn't ended.", "products_less_reactants": {"enthalpy_at_298_K_kJ_per_mol": {"ωB97M-V": 78.0, "PBE0-D3(BJ)": 86.7, "r²SCAN-D4": 84.1, "ωB97M(2)": 85.4, "CCSD(T)": 82.8}, "agreement": "The 5 values agree on its sign. They span 9 kJ/mol, or 11% of ωB97M-V's.", "its_parts_kJ_per_mol": {"ωB97M-V electronic energy": 102.4, "spin–orbit shift": -4.9, "PBE0-D3(BJ) zero-point energy": -19.4, "heating to 298 K": -0.1}, "PBE0-D3(BJ)_entropy_at_298_K_J_per_mol_K": 190, "ωB97M-V_Gibbs_energy_at_1_bar_kJ_per_mol": {"298 K": 21, "500 K": -21, "700 K": -63}, "D3(BJ)_dispersion's_part_of_PBE0's_value_kJ_per_mol": 20.3}, "barrier": {"path": "One step, in the reactant's spin, in which a hydrogen moves from the ligand's β carbon to the centre, through a four-membered ring. No other mechanism was searched, and one may be faster.", "search": "It's the lowest found in 48 tries with the learned potential OrbMol-v2, refined in PBE0-D3(BJ). Only the potential's own saddle, which lies close by, was followed downhill to both sides.", "check_against_measurements": "This reaction counts as unchecked, as the check had too few cases like it. A check on 9 measured activation energies (of β-hydride elimination from alkyls of B, Al and Ga, and of the decay of SiH4, Si2H6 and GeH4) missed its marks, as only 5 gave a saddle in PBE0. With ωB97M-V added for such saddles, 9 of the same cases give one, and ωB97M-V is off by a mean of 10 kJ/mol (6.3%), and most on Si2H6, whose saddle lies under its products. Its changes between like molecules are 83% off, and too few are clear for a verdict.", "from_the_separate_reactants_to_the_saddle_without_tunnelling": {"enthalpy_at_298_K_kJ_per_mol": {"ωB97M-V": 108.7, "PBE0-D3(BJ)": 107.4, "r²SCAN-D4": 99.3, "ωB97M(2)": 114.9, "CCSD(T)": 112.2}, "agreement": "The 5 values agree on its sign. They span 16 kJ/mol, or 14% of ωB97M-V's.", "its_parts_kJ_per_mol": {"ωB97M-V electronic energy": 127.3, "spin–orbit shift": 0.0, "PBE0-D3(BJ) zero-point energy": -18.1, "heating to 298 K": -0.5}, "PBE0-D3(BJ)_entropy_at_298_K_J_per_mol_K": -4, "ωB97M-V_Gibbs_energy_at_1_bar_kJ_per_mol": {"298 K": 110, "500 K": 110, "700 K": 111}, "D3(BJ)_dispersion's_part_of_PBE0's_value_kJ_per_mol": 0.0}, "saddle_in_PBE0-D3(BJ)": {"imaginary_wavenumber_cm⁻¹": 730, "breaking": [{"bond": "C–H", "length_Å": 1.753, "order": 0.25}, {"bond": "Pb–N", "length_Å": 2.386, "order": 0.51}], "forming": [{"bond": "Pb–H", "length_Å": 1.977, "order": 0.6}], "moving_hydrogen's_intrinsic_charge_e": -0.15, "centre's_intrinsic_charge_e": 0.59, "atoms_Å": "Pb 0.000 0.000 0.000; C -3.211 -1.380 1.314; C -2.363 -1.998 0.205; N -1.759 -1.074 -0.727; C -2.707 -0.425 -1.597; C -2.031 0.402 -2.672; H -2.607 -0.719 1.942; H -3.637 -2.153 1.958; H -4.038 -0.792 0.910; H -2.992 -2.705 -0.360; H -1.565 -2.595 0.659; H -3.428 0.219 -1.063; H -3.320 -1.202 -2.084; H -2.766 0.809 -3.369; H -1.314 -0.201 -3.231; H -1.490 1.255 -2.248; C 1.833 -1.892 2.674; C 2.229 -2.019 1.219; N 1.051 -2.109 0.376; C 1.232 -2.201 -0.934; C 2.528 -2.565 -1.586; H 2.714 -1.862 3.317; H 1.210 -2.735 2.974; H 1.261 -0.976 2.843; H 2.873 -1.172 0.932; H 2.841 -2.919 1.086; H 1.087 -0.567 -1.551; H 0.324 -2.419 -1.493; H 3.362 -1.973 -1.214; H 2.462 -2.442 -2.665; H 2.746 -3.618 -1.373"}}, "rates": {"method": "Transition-state theory for this one path, with no tunnelling or recrossing. It's capped where the step or its reverse would outrun the collisions of hard spheres 5 Å across. It's the forward rate alone, in the high-pressure limit, so a small molecule at a reactor's pressure can be far slower, and a surface far faster. The rates aren't checked against measurements, and an error of 10 kJ/mol changes one 8-fold at 300 °C. The methods share their entropies, whose error can be tenfold too, and isn't in the spread.", "200 °C": {"log10_of_the_rate_per_s": {"ωB97M-V": 0.8, "PBE0-D3(BJ)": 0.9, "r²SCAN-D4": 1.8, "ωB97M(2)": 0.1, "CCSD(T)": 0.4}, "spread_across_methods_in_powers_of_ten": 1.7, "in_ωB97M-V": {"set_by": "the saddle", "ΔH_kJ_per_mol": 109, "log10_of_the_prefactor_of_exp(−ΔH/RT)_per_s": 12.8}}, "300 °C": {"log10_of_the_rate_per_s": {"ωB97M-V": 3.0, "PBE0-D3(BJ)": 3.1, "r²SCAN-D4": 3.9, "ωB97M(2)": 2.4, "CCSD(T)": 2.7}, "spread_across_methods_in_powers_of_ten": 1.4, "in_ωB97M-V": {"set_by": "the saddle", "ΔH_kJ_per_mol": 109, "log10_of_the_prefactor_of_exp(−ΔH/RT)_per_s": 12.9}}, "400 °C": {"log10_of_the_rate_per_s": {"ωB97M-V": 4.6, "PBE0-D3(BJ)": 4.7, "r²SCAN-D4": 5.3, "ωB97M(2)": 4.1, "CCSD(T)": 4.3}, "spread_across_methods_in_powers_of_ten": 1.2, "in_ωB97M-V": {"set_by": "the saddle", "ΔH_kJ_per_mol": 109, "log10_of_the_prefactor_of_exp(−ΔH/RT)_per_s": 13.0}}}, "species": [{"species": "Pb(NEt2)2", "name": "bis(diethylamido)lead", "formula": "C8H20N2Pb", "spin": "singlet", "spins_tried": ["singlet", "triplet"], "starts_relaxed": {"by the learned potential": 54, "by DFT, until clearly higher": 6}, "in_PBE0-D3(BJ)": {"bonds_to_the_centre": [{"ligand": "NEt2", "count": 1, "distances_Å": {"Pb–N": 2.144}, "bond_order": 0.97, "relaxed_force_constant_N_per_m": 224, "ligand's_intrinsic_charge_e": -0.33}, {"ligand": "NEt2", "count": 1, "distances_Å": {"Pb–N": 2.158}, "bond_order": 0.94, "relaxed_force_constant_N_per_m": 214, "ligand's_intrinsic_charge_e": -0.32}], "angles_degrees": {"N–Pb–N": [96]}, "centre's_charge_e": {"intrinsic": 0.65, "Bader": 1.01}, "dipole_moment_D": 0.85, "highest_filled_level_eV": -5.4, "orbital_gap_eV": 3.85, "zero_point_energy_kJ_per_mol": 724.2, "entropy_at_298_K_J_per_mol_K": 542, "strongest_harmonic_infrared_bands_[cm⁻¹,km/mol]": [[1040, 81], [1232, 106], [2936, 194], [3043, 105], [3119, 159]], "atoms_Å": "Pb 0.000 0.000 0.000; C -2.583 0.434 -3.173; C -2.575 0.017 -1.708; N -1.463 -0.824 -1.334; C -1.452 -2.153 -1.894; C -2.668 -2.996 -1.531; H -1.659 0.959 -3.426; H -3.426 1.095 -3.384; H -2.667 -0.431 -3.834; H -3.534 -0.466 -1.473; H -2.545 0.923 -1.089; H -0.559 -2.661 -1.524; H -1.355 -2.132 -2.992; H -2.546 -4.012 -1.911; H -3.591 -2.597 -1.955; H -2.788 -3.046 -0.446; C 2.455 -1.385 1.658; C 2.693 -1.697 0.196; N 1.630 -1.248 -0.665; C 1.805 -1.627 -2.045; C 2.989 -0.961 -2.740; H 3.266 -1.780 2.273; H 1.522 -1.834 2.012; H 2.408 -0.307 1.836; H 3.660 -1.259 -0.092; H 2.819 -2.788 0.081; H 0.899 -1.367 -2.596; H 1.918 -2.721 -2.131; H 2.897 0.126 -2.690; H 3.026 -1.255 -3.792; H 3.942 -1.240 -2.287"}}, {"species": "PbH(NEt2)", "name": "(diethylamido)hydridolead", "formula": "C4H11NPb", "spin": "singlet", "spins_tried": ["singlet", "triplet"], "starts_relaxed": {"by the learned potential": 38, "by DFT, until clearly higher": 6}, "in_PBE0-D3(BJ)": {"bonds_to_the_centre": [{"ligand": "H", "count": 1, "distances_Å": {"Pb–H": 1.853}, "bond_order": 0.95, "relaxed_force_constant_N_per_m": 146, "ligand's_intrinsic_charge_e": -0.19}, {"ligand": "NEt2", "count": 1, "distances_Å": {"Pb–N": 2.132}, "bond_order": 1.13, "relaxed_force_constant_N_per_m": 240, "ligand's_intrinsic_charge_e": -0.23}], "angles_degrees": {"H–Pb–N": [89]}, "centre's_charge_e": {"intrinsic": 0.42, "Bader": 0.83}, "dipole_moment_D": 1.23, "highest_filled_level_eV": -6.06, "orbital_gap_eV": 4.14, "zero_point_energy_kJ_per_mol": 376.8, "entropy_at_298_K_J_per_mol_K": 402, "strongest_harmonic_infrared_bands_[cm⁻¹,km/mol]": [[1178, 47], [1576, 541], [2960, 66], [2975, 100], [3121, 63]], "atoms_Å": "Pb 0.000 0.000 0.000; H 1.313 0.233 1.286; C -0.806 3.107 2.500; C 0.026 2.916 1.239; N -0.577 2.036 0.258; C -1.643 2.676 -0.476; C -2.277 1.811 -1.542; H -1.792 3.520 2.281; H -0.943 2.150 3.008; H -0.306 3.792 3.189; H 0.999 2.509 1.518; H 0.211 3.898 0.777; H -2.433 3.014 0.210; H -1.253 3.592 -0.947; H -3.053 2.370 -2.067; H -2.741 0.920 -1.113; H -1.540 1.484 -2.281"}}, {"species": "EtN=CHMe", "name": "N-ethylethanimine", "formula": "C4H9N", "smiles": "CC=NCC", "spin": "singlet"}], "run_times": ["search over shapes, conformers and spins, with the learned potential OrbMol-v2, 3 runs (14 to 31 atoms): 39 to 289 s each on 4 vCPUs (AMD EPYC).", "PBE0-D3(BJ) relaxations and vibrations, in the DFT code (31 atoms): 1,110 s on 16 vCPUs (AMD EPYC).", "single points in four functionals, with PBE0's charges and bond orders, in the DFT code, 2 runs (31 atoms): 206 to 250 s each on 16 vCPUs (AMD EPYC).", "PBE0-D3(BJ) relaxations and vibrations, in the DFT code (17 atoms): 913 s on 8 vCPUs (Intel Xeon).", "single points in four functionals, with PBE0's charges and bond orders, in the DFT code (17 atoms): 238 s on 8 vCPUs (AMD EPYC).", "PBE0-D3(BJ) relaxations and vibrations, in the DFT code (14 atoms): 23 s on 4 vCPUs (AMD EPYC).", "single points in four functionals, with PBE0's charges and bond orders, in the DFT code (14 atoms): 47 s on 4 vCPUs (AMD EPYC).", "PBE0 single points without and with spin–orbit coupling, in the DFT code, 2 runs (31 atoms): 23 to 31 s each on 16 vCPUs (AMD EPYC).", "CCSD(T) in a triple-zeta basis, and MP2 in a quadruple-zeta one, in the DFT code, 2 runs (31 atoms): 58 to 64 s each on one H200.", "PBE0 single points without and with spin–orbit coupling, in the DFT code (17 atoms): 19 s on 8 vCPUs (AMD EPYC).", "CCSD(T) in a triple-zeta basis, and MP2 in a quadruple-zeta one, in the DFT code, 2 runs (14 to 17 atoms): 19 to 215 s each on 16 vCPUs (AMD EPYC).", "PBE0 single points without and with spin–orbit coupling, in the DFT code (14 atoms): 5 s on 4 vCPUs (AMD EPYC).", "search for the saddle point, with the learned potential OrbMol-v2 (31 atoms): 747 s on 4 vCPUs (AMD EPYC).", "PBE0-D3(BJ) saddle search and vibrations, in the DFT code (31 atoms): 332 s on 16 vCPUs (AMD EPYC)."]}